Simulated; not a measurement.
{"formula": "SrLaSi3", "space_group": "Cmcm", "property": "electric field gradients and quadrupole couplings", "method": {"name": "r²SCAN", "program": "dft", "known_error": "In our tests on 74 crystals, 83 quadrupole couplings of various elements lay typically 10% from the measured ones, and within 25% four times in five, though small ones can be far off."}, "notes": ["The gradients are for atoms at rest. Vzz is the tensor's principal value of largest size. A coupling is the size of eQVzz/h, for the isotope's tabulated quadrupole moment Q (Stone, IAEA, INDC(NDS)-0833, 2021). A site's number counts its element's sites in the structure's order."], "caution": "Some of these results are doubtful; see the notes after them.", "structure": {"cell": {"a": 4.61, "b": 25.581, "c": 4.042}, "sites": [["Sr", "4c", 0, 0.2011, 0.25], ["La", "4c", 0, 0.9319, 0.25], ["Si", "4c", 0, 0.3333, 0.25], ["Si", "4c", 0, 0.5224, 0.25], ["Si", "4c", 0, 0.6149, 0.25]], "relaxed_in": "r²SCAN", "starting_structure": "a calculated one from the Alexandria database"}, "values": {"sites": {"Sr": {"Vzz_1e21_V_per_m2": 1.06, "asymmetry": 0.97, "isotope": "87Sr", "quadrupole_coupling_size_MHz": 7.82, "highest_NQR_line_MHz": 1.2}, "La": {"Vzz_1e21_V_per_m2": -0.98, "asymmetry": 0.53, "Vzz_axis": "along c", "isotope": "139La", "quadrupole_coupling_size_MHz": 4.86, "highest_NQR_line_MHz": 1.01}, "Si1": {"Vzz_1e21_V_per_m2": -3.64, "asymmetry": 0.54}, "Si2": {"Vzz_1e21_V_per_m2": -2.57, "asymmetry": 0.18}, "Si3": {"Vzz_1e21_V_per_m2": -3.34, "asymmetry": 0.14}}}, "ground_state": {"method": "r²SCAN", "program": "dft", "energy_above_hull_meV_per_atom": 25, "magnetic_order": "none"}, "notes_on_the_results": {"notes": ["At Sr, Si1, Si2 and Si3, a coarser mesh of k-points may change the gradient by up to a quarter, or by 0.04 × 10²¹ V/m² where it is small.", "Where the asymmetry is near 1, Vzz's sign and axis say little."]}, "run_times": {"this_property": ["r²SCAN single point with electric field gradients, 2 runs (10 atoms): 11 s (832 k-points) and 17 s (1,836 k-points) on 16 vCPUs (AMD EPYC)."]}}